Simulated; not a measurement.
{"formula": "ScAg2", "space_group": "I4/mmm", "property": "relaxed structure and ground state", "method": {"name": "LAK", "program": "VASP 6.6.1", "in_general": "The crystal is relaxed with density functional theory in VASP, a plane-wave PAW code, using LAK, a meta-GGA functional, with spin. DFT starts from a learned potential's guess (PET-MAD or PET-OMat) where that lies near the starting structure, and from the starting structure too where the guess goes far. A few collinear magnetic orders are tried wherever a moment survives, and the relaxation keeps the starting symmetry unless such an order lowers it. All this is at 0 K, for perfectly ordered crystals, without zero-point energy, spin–orbit coupling, a Hubbard U or long-range dispersion forces. VASP gives the energies, forces and stresses, and our own optimiser moves the atoms and the cell, with the stress corrected for the finite cutoff."}, "values": {"volume_Å3_per_atom": 19.93, "density_g_per_cm3": 7.24, "formation_energy_eV_per_atom": -0.13, "band_gap_eV": 0.0, "magnetic_order": "none"}, "structure": {"cell": {"a": 3.601, "c": 9.223}, "sites": [["Sc", "2a", 0, 0, 0], ["Ag", "4e", 0, 0, 0.3338]], "relaxed_in": "LAK", "starting_structure": "a calculated one from the Materials Project", "before_relaxation": {"space_group": "I4/mmm", "cell": {"a": 3.538, "c": 8.926}, "sites": [["Sc", "2a", 0, 0, 0], ["Ag", "4e", 0, 0, 0.3334]]}}, "notes_on_the_results": {"notes": ["Relaxed ScAg₂: space group I4/mmm, 3 atoms in the primitive cell, 19.93 Å³ per atom, 7.24 g/cm³", "Neighbours: Sc has 10 Ag (8 at 2.97 and 2 at 3.08 Å) and 4 Sc at 3.60 Å. Ag has 5 Sc (4 at 2.97 and 1 at 3.08 Å) and 5 Ag (4 at 2.98 and 1 at 3.07 Å).", "Formation energy: −0.130 eV per atom, from hcp Sc (space group P6_3/mmc, ferromagnetic in LAK, unlike the real metal) and fcc Ag (space group Fm-3m).", "Magnetism: no moments. No lower state came from starting with parallel spins.", "Band gap (LAK): none, so it is a metal. The density of states at the Fermi level, averaged over about 0.1 eV, is 0.40 per eV per atom."]}, "run_times": {"this_calculation": ["VASP, LAK single point, 3 runs (3 atoms, light settings): from 40 s (400 k-points) to 97 s (400 k-points, spin-polarised) on 4 vCPUs (AMD EPYC), summing to 3.1 min.", "The learned potential PET-OMat, finite-difference Hessian to precondition DFT's relaxation, 2 runs (3 atoms): 8 to 11 s each on 4 vCPUs.", "VASP, LAK relaxation (3 atoms, 400 k-points, 4 steps): 3.4 min on 4 vCPUs (AMD EPYC).", "VASP, LAK relaxation (3 atoms, 1,944 k-points, 3 steps): 2.5 min on 16 vCPUs (Intel Xeon).", "VASP, LAK single point with band energies (3 atoms, 864 k-points, bands at 172 k-points): 3.8 min on 4 vCPUs (AMD EPYC).", "Together these used 83 vCPU-minutes."]}}